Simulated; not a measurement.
{"material": "amorphous W₇₉N₂₁", "nominal_atomic_percent": {"N": 21.0, "W": 79.0}, "how_its_cells_were_made": "The learned potential PET-MAD-S 1.6 cooled 6 melts of about 100 atoms (starting temperature 4500 K) at 99 K/ps, with its pressure corrected to DFT's, to 45% of their starting temperature, and then to 300 K in a few ps. VASP, in r²SCAN at one k-point, without spin, then relaxed each glass's atoms and volume at 0 K. Springs keep nitrogen atoms from pairing while a cell is hot, so a real melt might lose that nitrogen as gas. So fast a quench leaves more disorder than a real glass has, and the composition may really crystallise or unmix.", "cell": "Number 4 of 6. One cell's values scatter about the glass's.", "atoms_in_the_cell": {"N": 20, "W": 77}, "structure": {"method": "A learned potential's quench, relaxed in r²SCAN by VASP.", "cubic_cell_side_angstrom": 11.197, "positions_angstrom": {"N": [[4.89, 9.83, 3.82], [9.26, 1.19, 10.95], [8.01, 5.52, 5.62], [4.45, 4.18, 4.71], [2.65, 1.4, 6.14], [1.36, 4.43, 0.91], [3.77, 9.07, 9.14], [9.65, 3.13, 3.02], [9.98, 4.72, 0.69], [1.05, 5.62, 3.74], [5.27, 7.61, 5.33], [7.11, 10.02, 1.47], [4.59, 0.07, 0.99], [9.7, 5.54, 3.17], [1.05, 2.75, 3.49], [1.29, 11.07, 10.64], [2.09, 7.35, 0.06], [2.37, 7.24, 5.76], [7.1, 10.1, 9.96], [6.08, 5.71, 3.42]], "W": [[2.93, 6.05, 9.93], [10.71, 10.97, 5.54], [1.39, 3.87, 10.14], [4.57, 0.89, 8.4], [1.66, 10.39, 3.82], [6.71, 0.87, 9.79], [3.91, 5.86, 5.74], [9.93, 8.68, 0.94], [10.64, 9.27, 7.81], [6.4, 2.58, 7.64], [6.26, 1.25, 5.38], [10.79, 7.18, 3.4], [8.84, 2.18, 9.0], [6.62, 4.33, 1.9], [4.9, 10.11, 10.53], [7.94, 8.72, 2.82], [5.5, 1.88, 0.73], [4.28, 5.62, 2.53], [3.96, 7.64, 0.88], [4.21, 3.3, 9.52], [7.59, 8.84, 8.23], [5.49, 7.79, 3.33], [3.3, 3.71, 1.05], [8.94, 2.1, 6.07], [5.27, 5.17, 8.06], [0.68, 11.0, 1.28], [5.14, 7.61, 9.27], [0.6, 5.39, 5.75], [2.47, 4.63, 7.55], [4.04, 2.88, 6.24], [8.52, 6.11, 0.97], [8.37, 11.17, 4.32], [7.79, 2.34, 3.12], [8.08, 4.44, 7.45], [1.98, 10.75, 6.6], [10.39, 9.75, 3.26], [11.18, 4.36, 2.44], [8.7, 0.12, 1.45], [6.38, 9.57, 5.28], [9.59, 4.32, 4.94], [8.92, 2.96, 0.7], [2.86, 1.33, 10.98], [3.91, 0.34, 4.7], [7.93, 6.23, 3.65], [9.62, 7.63, 9.79], [0.59, 6.34, 8.58], [9.67, 6.59, 7.19], [8.16, 11.17, 7.2], [2.43, 7.18, 3.52], [6.11, 0.04, 2.78], [6.47, 4.13, 5.11], [2.48, 4.17, 3.98], [0.69, 8.73, 10.18], [1.39, 8.48, 1.6], [9.24, 10.5, 9.88], [0.32, 6.17, 0.27], [9.73, 4.81, 9.8], [10.69, 1.39, 3.31], [6.75, 6.91, 6.5], [0.61, 8.31, 5.6], [2.37, 10.51, 9.09], [0.87, 2.43, 5.73], [4.93, 9.72, 7.48], [4.84, 2.65, 3.33], [5.37, 5.53, 11.09], [7.2, 8.53, 11.2], [3.72, 9.91, 2.15], [10.85, 3.66, 7.71], [7.47, 6.32, 9.31], [2.36, 1.56, 2.59], [7.04, 3.79, 10.18], [2.58, 7.98, 7.78], [8.96, 8.74, 5.58], [3.57, 8.89, 5.26], [10.88, 0.76, 7.89], [2.09, 2.02, 8.2], [0.09, 1.54, 10.26]]}}, "density": {"method": "The volume that VASP's r²SCAN gave after the learned potential's quench.", "known_error": "Against 31 measured amorphous metals it was 3% high on average, and its root-mean-square error in a change was 9%.", "g_per_cm3": 17.1}, "resistivity": {"method": "Calculated by the Kubo–Greenwood formula, in r²SCAN without spin, by our plane-wave PAW DFT code, at 500 eV on a shifted 3×3×3 mesh. The formula's delta function is broadened to a half-width of 0.1 eV at 1/e of its height. The conductivity is averaged over the axes. The structure is VASP's relaxed one, with no thermal motion, so the temperature enters only by the Fermi function. Spin–orbit coupling, localisation beyond the cell, and a real sample's impurities, voids and surfaces are left out.", "known_error": "It narrowly missed our bar on 93 measured amorphous metals with under 40% of Mn, Fe and Co. It was about 10% low on average, and the root-mean-square error of the logarithm was 26% (32% among films), against 53% for one constant. By a split made afterwards, the 71 that are based on transition metals give 21% against 28%, with 83% of clearly different pairs in the right order, where our bar is 85%. All ten that measure over 300 µΩ cm came out at 0.4 to 0.7 of that. Only one of the 93 held nitrogen, and none was a boride or phosphide of an early transition metal.", "cautions": ["Some of these results are doubtful; see the notes after them."], "at_300_k_microohm_cm": 177.0, "at_other_broadenings_microohm_cm": {"0.05 eV": 203.0, "0.2 eV": 155.0, "0.4 eV": 149.0}, "notes_on_the_results": {"cautions": ["In this cell, the program found no broadening at which the conductivity is level at 300 K.", "Among the checked alloys that were calculated at 100 to 200 µΩ cm, one constant did as well as this method (22%), so a small difference from another such alloy may not be real."]}}, "density_of_states": {"method": "Our sums over the same levels, in r²SCAN without spin, by our plane-wave PAW DFT code, each broadened by exp(−x²/s²) with s = 0.15 eV, and counting both spins.", "known_error": "It wasn't checked against measurements. A measured Sommerfeld coefficient is larger than the bare one, by the electrons' coupling to vibrations and spins.", "at_the_fermi_level_per_ev_and_atom": 0.51}, "run_times": ["r²SCAN ground state and Kubo–Greenwood sums in our DFT code (97 atoms): 172 s on 16 vCPUs (AMD EPYC)."]}